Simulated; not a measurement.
{"formula": "CIF3", "space_group": "Cmce", "property": "electric field gradients and quadrupole couplings", "method": {"name": "r²SCAN+rVV10", "program": "dft", "known_error": "In our tests on 74 crystals, 83 quadrupole couplings of various elements lay typically 10% from the measured ones, and within 25% four times in five, though small ones can be far off."}, "notes": ["The gradients are for atoms at rest. Vzz is the tensor's principal value of largest size. A coupling is the size of eQVzz/h, for the isotope's tabulated quadrupole moment Q (Stone, IAEA, INDC(NDS)-0833, 2021). A site's number counts its element's sites in the structure's order.", "Spin–orbit coupling is left out, which can move the gradients at and beside I. In our tests it moved some heavy elements' by next to nothing, and Bi's in Bi₂Se₃ by over half.", "The remaining notes are on the crystal's structure and ground state.", "In a crystal of molecules, the gap in r²SCAN+rVV10 was typically 35 to 45% narrower than by G₀W₀ in our tests.", "With spin–orbit coupling a gap in r²SCAN+rVV10 is usually too narrow, so it needn't be nearer the real one than the gap without."], "values": {"sites": {"C": {"Vzz_1e21_V_per_m2": -2.09, "asymmetry": 0.01}, "I": {"Vzz_1e21_V_per_m2": 120, "asymmetry": 0.06, "Vzz_axis": "towards a neighbouring C", "isotope": "127I", "quadrupole_coupling_size_MHz": 1993, "highest_NQR_line_MHz": 598}, "F1": {"Vzz_1e21_V_per_m2": 27.8, "asymmetry": 0.03}, "F2": {"Vzz_1e21_V_per_m2": 27.8, "asymmetry": 0.01}}}, "structure": {"cell": {"a": 6.971, "b": 5.737, "c": 19.572}, "sites": [["C", "8f", 0, 0.1317, 0.0948], ["I", "8f", 0, 0.1477, 0.6848], ["F", "8f", 0, 0.0922, 0.8876], ["F", "16g", 0.1547, 0.1737, 0.0571]], "relaxed_in": "r²SCAN+rVV10", "starting_structure": "a calculated one from the Materials Project"}, "ground_state": {"method": "r²SCAN+rVV10", "program": "dft", "energy_above_hull_meV_per_atom": 191, "magnetic_order": "none"}, "notes_on_the_results": {"notes": ["Among the atoms of I, Vzz lies along 2 different directions.", "By Löwdin's projections, I's p orbital along the axis of Vzz holds 1.08 electrons, and the two across it 1.95 each on average. These counts move charge from anions to cations, so they compare only between sites with like neighbours, and to about 0.03 electron. In our tests such counts followed large changes of a gradient, but not always those of about 10%."]}, "run_times": {"this_property": ["r²SCAN+rVV10 single point with electric field gradients (20 atoms, 98 k-points): 16 s on 16 vCPUs (Intel Xeon).", "r²SCAN+rVV10 single point (20 atoms, 98 k-points): 19 s on 16 vCPUs (Intel Xeon).", "Together these used 9.3 vCPU-minutes."]}}